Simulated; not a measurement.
{"conductor": "TiN (rock salt)", "space_group": "Fm-3m (225)", "shape": "a free-standing wire along [110]", "atoms_in_the_bare_cut's_repeat": "Ti4N4", "nominal_diameter_nm_at_r²SCAN's_lattice": 0.57, "series": ["The wires of TiN (rock salt) along [110]"], "about": "The ballistic conductance counts the channels that are open along the current, with the atoms at rest. It's the most that this perfect periodic structure could pass, with ideal contacts, and isn't a resistivity: a real line conducts far less once it's longer than a mean free path, and roughness can scatter its surface's states most.", "method": "Plane-wave PAW DFT in VASP, in r²SCAN, PBEsol and RPBE, at 450 eV, with the datasets N and Ti_pv, about 11 Å of vacuum and no dipole correction. The structure is r²SCAN's, and in PBEsol and RPBE it's scaled evenly to that method's own bulk volume, without being relaxed again. The self-consistent run, which gives the work function, has a Gaussian smearing of 0.06 eV, and k-points that span 60 Å or more. In its fixed potential we took the bands and their slopes at 101 k-points in r²SCAN, on a mesh that is 9 times as fine near the Fermi level. Our own script then continued each level linearly across its cell of that mesh, found the chemical potential at 300 K, and averaged the number of open channels over the electrons' energies. The bulk's values are calculated likewise, along the same direction. The nominal diameter and cross-section are those of a cylinder that holds the conductor's atoms at the bulk's mean volume for an atom. The excess energy is at 0 K, over as much of the bulk crystal as its atoms make. 1 fΩ m² is 10⁻¹⁵ Ω m², and one quantum is 77.5 µS.", "structure_found_by": "Of the round cuts of about this diameter through the crystal, we took the one that breaks the fewest bonds for its girth and keeps near the formula, by a count of bonds and not by DFT. It keeps r²SCAN's bulk lattice along its axis, in the shortest repeat. PBEsol relaxed all its atoms, both as cut and from a shaken start with no symmetry. The shaken one ended no lower, to within 5 meV, so r²SCAN then relaxed the other. Longer repeats and other packings weren't searched, so it needn't be the lowest form, and a real wire might reconstruct or break up. r²SCAN's relaxation has 0.1 eV of smearing, and k-points that span 40 Å or more. With those it also tried a start with parallel moments and one with mixed signs. The cell is 0.417 eV lower with moments, so it was relaxed again with them, and the other methods start from those. Each method's final run also started from larger moments, whose state is taken, with no further relaxation, if it's over 3 meV lower. r²SCAN was also searched again with its final run's settings, from parallel and mixed moments, and the lowest settled state is taken if it's over 3 meV lower, in that method alone and with no further relaxation. Another magnetic order may be lower still.", "tests": "Our sums gave free electrons' exact conductance within 1% in one, two and three dimensions, but they can miscount at a node or a small gap, usually upwards, unless the mesh there is very fine. Several metals' bulk conductances are within about 1% of those that a second code, our DFT code, gave by another method, and CoSi's and CuAl2's within 3%. A finer mesh moved most tested bulks' by at most about 1%. In six wires, of Cu, Ru, Mo, NiAl, CoSi and NbAs, a cutoff of 600 eV, 5 Å more vacuum or denser k-points in the self-consistent run moved r²SCAN's conductance by at most 1.3%, its excess energy by 0.2% and its work function by 0.09 eV (2%). Two other settings matter more. ", "lab_check": "The conductance hasn't been checked against measurements. The work functions missed our check, on 24 clean faces of ten elements, in films of 1.5 nm or more, against Derry, Kern and Worth's recommended values (as arXiv:1902.07811 quotes them). On average r²SCAN's were 0.28 eV (5.9%) off, PBEsol's 0.20 eV (4.2%) and RPBE's 0.41 eV (8.7%), mostly too low, where our mark was 5%. Their changes between faces were 38 to 43% off, against a mark of 35%, though about 89% had the right sign.", "doubts": ["Some of these results are doubtful; see the notes after them."], "results": {"r²SCAN": {"ballistic_conductance_along": {"[110]": {"in_quanta_of_2e2_over_h": 1.92, "per_area_of_the_cross_section_per_fOhm_m2": 0.585, "the_bulk's_per_fOhm_m2": 1.26, "over_the_bulk's": 0.466, "quanta_with_the_chemical_potential_shifted_by_eV": {"-0.2": 2.58, "-0.1": 2.81, "+0.1": 1.03, "+0.2": 1.01}, "percent_in_the_up_spin": 50, "conductivity_over_the_bulk's_if_all_states_had_one_lifetime": 0.187}}, "density_of_states_at_the_chemical_potential_per_eV_and_atom_of_the_conductor": 0.443, "the_bulk's_density_of_states": 0.409, "work_function_eV": 3.74, "excess_energy_eV_per_atom": 1.143, "excess_energy_per_nominal_surface_J_m2": 2.74, "moments_in_the_atoms'_spheres_muB": {"least": -0.67, "most": 0.67, "sum": 0.0}}, "PBEsol": {"lengths_scaled_by": 0.9933, "ballistic_conductance_along": {"[110]": {"in_quanta_of_2e2_over_h": 0.362, "per_area_of_the_cross_section_per_fOhm_m2": 0.112, "the_bulk's_per_fOhm_m2": 1.27, "over_the_bulk's": 0.0885, "quanta_with_the_chemical_potential_shifted_by_eV": {"-0.2": 3.87, "-0.1": 2.94, "+0.1": 0.876, "+0.2": 1.22}, "conductivity_over_the_bulk's_if_all_states_had_one_lifetime": 0.0228}}, "gap_eV": 0.12, "density_of_states_at_the_chemical_potential_per_eV_and_atom_of_the_conductor": 0.187, "the_bulk's_density_of_states": 0.404, "work_function_eV": 3.74, "excess_energy_eV_per_atom": 1.188, "excess_energy_per_nominal_surface_J_m2": 2.89, "moments_in_the_atoms'_spheres_muB": {"least": -0.54, "most": 0.54, "sum": 0.0}}, "RPBE": {"lengths_scaled_by": 1.0095, "ballistic_conductance_along": {"[110]": {"in_quanta_of_2e2_over_h": 0.944, "per_area_of_the_cross_section_per_fOhm_m2": 0.283, "the_bulk's_per_fOhm_m2": 1.23, "over_the_bulk's": 0.23, "quanta_with_the_chemical_potential_shifted_by_eV": {"-0.2": 2.7, "-0.1": 2.61, "+0.1": 0.986, "+0.2": 1.07}, "percent_in_the_up_spin": 50, "conductivity_over_the_bulk's_if_all_states_had_one_lifetime": 0.0637}}, "gap_eV": 0.04, "density_of_states_at_the_chemical_potential_per_eV_and_atom_of_the_conductor": 0.391, "the_bulk's_density_of_states": 0.44, "work_function_eV": 3.63, "excess_energy_eV_per_atom": 0.934, "excess_energy_per_nominal_surface_J_m2": 2.2, "moments_in_the_atoms'_spheres_muB": {"least": -0.6, "most": 0.6, "sum": 0.0}}}, "agreement_on_the_conductance_per_area": {"[110]": {"range_across_methods_as_percent_of_their_mean": 145, "it_is": "below the bulk's in every method"}}, "inside_the_wire": {"about": "In r²SCAN. The shares of the conductance along [110] weigh each state by its projections on the atoms' spheres, which favour d orbitals.", "a_bond_joins_atoms_of_the_ideal_cut_within_A": 2.54, "percent_of_the_bulk's_bonds_lost": 33, "mean_change_in_a_bond's_length_percent": -4.1, "widest_distance_across_between_nuclei_A": 4.6, "percent_of_atoms_that_lost_a_bond": 100, "percent_of_the_conductance_on_those": 100}, "structure_in_r²SCAN": {"repeat_A": [[2.9943, 0.0, 0.0]], "currents'_directions": {"[110]": [1.0, 0.0, 0.0]}, "atoms_A": [["N", 1.497, 2.636, 6.952], ["Ti", 0.0, 3.651, 5.724], ["Ti", 1.497, 4.349, 8.133], ["N", 0.0, 5.364, 6.905], ["Ti", 0.0, 2.016, 8.139], ["N", 1.497, 4.427, 4.723], ["Ti", 1.497, 5.984, 5.717], ["N", 0.001, 3.573, 9.134]], "their_moments_muB": [0.03, -0.02, 0.02, -0.03, -0.67, -0.04, 0.67, 0.04]}, "notes_on_the_results": {"doubts": ["It has moments in r²SCAN, unlike the bulk in these runs. r²SCAN tends to overestimate a metal's moments, so they may be too large or spurious.", "In PBEsol and RPBE it has a gap, so only thermal carriers conduct, and their number is very unsure, as these functionals usually underestimate gaps. The work function is then counted from within that gap."]}, "run_times": ["r²SCAN relaxation of a bulk crystal, in VASP, 2 runs (2 atoms): 19 to 41 s each on 16 vCPUs (AMD EPYC).", "r²SCAN bands of a bulk crystal, in VASP (2 atoms): 343 s on 16 vCPUs (Intel Xeon).", "PBEsol relaxation of a bulk crystal, in VASP, 2 runs (2 atoms): 12 to 13 s each on 16 vCPUs (AMD EPYC, Intel Xeon).", "PBEsol bands of a bulk crystal, in VASP (2 atoms): 87 s on 16 vCPUs (Intel Xeon).", "RPBE relaxation of a bulk crystal, in VASP, 2 runs (2 atoms): 11 to 15 s each on 16 vCPUs (AMD EPYC, Intel Xeon).", "RPBE bands of a bulk crystal, in VASP (2 atoms): 105 s on 16 vCPUs (Intel Xeon).", "PBEsol relaxation of a wire, in VASP, 2 runs (8 atoms): 157 to 188 s each on 16 vCPUs (AMD EPYC, Intel Xeon).", "r²SCAN relaxation of a wire, in VASP, 2 runs (8 atoms): 175 to 373 s each on 16 vCPUs (AMD EPYC, Intel Xeon).", "r²SCAN single point of a wire, in VASP, 5 runs (8 atoms): 109 to 200 s each on 16 vCPUs (AMD EPYC, Intel Xeon).", "r²SCAN bands of a wire, in VASP (8 atoms): 1,844 s on 16 vCPUs (AMD EPYC).", "r²SCAN single point of a bulk crystal, in VASP (2 atoms): 110 s on 16 vCPUs (Intel Xeon).", "PBEsol bands of a wire, in VASP (8 atoms): 438 s on 16 vCPUs (Intel Xeon).", "PBEsol single point of a wire, in VASP (8 atoms): 48 s on 16 vCPUs (AMD EPYC).", "PBEsol single point of a bulk crystal, in VASP (2 atoms): 24 s on 16 vCPUs (Intel Xeon).", "RPBE bands of a wire, in VASP (8 atoms): 515 s on 16 vCPUs (AMD EPYC).", "RPBE single point of a wire, in VASP (8 atoms): 68 s on 16 vCPUs (AMD EPYC).", "RPBE single point of a bulk crystal, in VASP (2 atoms): 41 s on 16 vCPUs (AMD EPYC)."]}